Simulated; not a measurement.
{"material": "amorphous Ge₅₅Ti₄₅ oxide", "family": "optical oxide films and glasses", "design": {"base": "Ge", "second": "Ti", "second_percent": 45, "third": null, "third_percent": 0, "fourth": null, "fourth_percent": 0}, "nominal_atomic_percent": {"Ge": 18.33, "O": 66.67, "Ti": 15.0}, "method": "One cell of this glass, which learned potentials quenched from the melt and DFT then relaxed. One cell's values scatter about the glass's. Springs kept the hot anions from pairing. So fast a quench leaves more disorder than a real glass has, and the composition may really crystallise or unmix. VASP then calculated the cells in r²SCAN+rVV10 at one k-point, without spin. A cell counts as relaxed if no force is over 0.15 eV/Å. A learned potential proposes how the ions follow a strain or a field, and directions in which it slides are pinned. That can leave one cell's modulus a fifth too high. The moduli are Voigt's averages, an upper bound. Neighbours are counted within 1.32 times the cation's usual distance to its three nearest anions, and their means are over the cations. The mean bond length averages each kind of bond's median. The formation energy is from the elements' crystals and molecules, whose runs had their own cutoff and k-meshes, with no correction. The electrons' responses are plain r²SCAN's. The spectrum is of independent electrons on a finer mesh, with the empty bands raised by HSE06's shift. Tauc's line is fitted where α is 30,000 to 200,000 per cm, and no gap is given where it ends well below the cells' lowest transitions. The index is at 633 nm, from ε∞ in a finite field, with that spectrum's dispersion.", "check_against_measurements": {"summary": "Against measurements on dense films and bulk glasses of oxides and oxynitrides, this method's mean error, and its root-mean-square error in a change, were: density 1% low and 5% (45 cases); Young's modulus 18% low and 21% (29 cases); index 1% high and 3% (34 cases); dielectric constant κ 3% low and 37% (76 cases); Tauc gap 13% low and 23% (31 cases, and 1 with no value). Over amorphous materials of all sorts, they were 1% high and 2% for 50 bond lengths, and 1% high and 13% for 53 coordination numbers. No formation energy or thermal conductivity was compared.", "properties": {"density": {"bar": "met", "least_change_taken_as_resolved": "12%"}, "Young's modulus": {"bar": "missed, with an error in a change of 21% (23% among films), against a bar of 11% and 64% for predicting no change", "least_change_taken_as_resolved": "26%"}, "refractive index": {"bar": "missed, with an error in a change of 4.1% among films, against a bar of 3.5% and 19% for predicting no change", "least_change_taken_as_resolved": "7%"}, "dielectric constant κ": {"bar": "missed, with an error in a change of 37% (45% among films), against a bar of 15% and 90% for predicting no change", "least_change_taken_as_resolved": "57%"}, "Tauc gap": {"bar": "missed, with an error in a change of 23%, against a bar of 9% and 39% for predicting no change", "least_change_taken_as_resolved": "26%"}, "mean bond length": {"bar": "missed, with an error in a change of 2.7% among films, against a bar of 2% and 22% for predicting no change", "least_change_taken_as_resolved": "4%"}, "mean coordination number": {"bar": "missed, with an error in a change of 13% (15% among films), against a bar of 10% and 69% for predicting no change", "least_change_taken_as_resolved": "17%"}}}, "atoms_in_the_cell": {"Ge": 19, "O": 68, "Ti": 15}, "density_g_per_cm3": 3.857, "youngs_modulus_gpa": 68.492, "mean_coordination": 4.706, "mean_bond_length_angstrom": 1.834, "formation_energy_ev_per_atom": -2.397, "bulk_modulus_gpa": 52.566, "shear_modulus_gpa": 26.696, "failures": [], "structure_from_the_learned_potential": {"cubic_cell_side_angstrom": 11.137, "positions_angstrom": {"Ge": [[7.202, 0.51, 3.706], [10.667, 3.811, 7.694], [3.208, 10.857, 0.136], [8.728, 3.995, 1.709], [4.962, 5.762, 11.123], [9.992, 0.02, 9.949], [1.389, 8.195, 4.866], [2.111, 4.807, 0.745], [7.304, 3.678, 4.425], [8.282, 5.714, 6.661], [2.674, 3.02, 7.317], [3.926, 8.105, 6.93], [3.595, 2.186, 1.825], [4.293, 8.515, 10.137], [10.422, 5.195, 10.545], [8.112, 0.841, 1.151], [9.335, 8.599, 5.947], [5.466, 7.002, 2.891], [10.365, 8.321, 0.006]], "O": [[5.049, 8.672, 2.673], [9.481, 10.082, 6.839], [2.81, 4.657, 5.178], [0.97, 1.689, 3.74], [6.961, 0.878, 10.779], [5.009, 6.26, 4.381], [0.513, 8.668, 1.135], [2.312, 8.285, 6.335], [4.741, 10.093, 10.798], [7.158, 6.952, 2.584], [8.313, 7.45, 6.892], [10.173, 3.29, 2.315], [8.703, 8.748, 4.292], [5.552, 10.802, 4.259], [9.03, 8.338, 1.115], [10.692, 6.875, 10.208], [9.601, 0.265, 0.487], [7.009, 10.953, 2.073], [2.314, 3.522, 1.956], [10.36, 0.787, 5.187], [2.204, 10.369, 9.927], [4.666, 6.024, 1.689], [10.274, 9.447, 9.812], [4.928, 1.034, 6.324], [8.807, 1.176, 2.939], [1.268, 11.07, 6.962], [7.377, 4.264, 2.758], [9.13, 5.26, 0.597], [5.456, 7.204, 10.247], [4.233, 0.643, 2.514], [1.245, 6.485, 4.36], [6.35, 2.057, 3.958], [0.731, 4.32, 10.937], [7.662, 0.058, 5.406], [7.376, 1.922, 7.275], [9.887, 6.325, 3.283], [10.182, 2.231, 7.264], [1.272, 4.042, 7.672], [3.759, 2.736, 3.618], [0.63, 9.771, 4.564], [5.091, 9.045, 6.04], [3.02, 11.003, 4.593], [5.901, 3.856, 5.576], [2.385, 2.188, 5.753], [2.78, 1.791, 8.537], [10.024, 5.145, 6.635], [0.184, 1.03, 9.525], [3.451, 4.92, 10.736], [8.786, 0.517, 8.778], [3.01, 7.854, 11.131], [9.844, 4.302, 9.164], [0.207, 3.983, 4.532], [8.788, 2.835, 4.949], [5.059, 2.828, 1.089], [2.774, 9.969, 1.59], [10.798, 7.627, 5.719], [2.905, 1.411, 0.358], [7.91, 5.36, 5.011], [4.232, 3.832, 7.343], [8.009, 2.672, 0.727], [6.297, 4.683, 10.766], [6.349, 10.555, 8.056], [3.858, 8.816, 8.5], [5.844, 2.474, 9.168], [7.248, 4.756, 7.72], [2.59, 8.447, 3.461], [1.716, 6.223, 1.653], [4.384, 6.436, 7.015]], "Ti": [[3.874, 9.973, 3.153], [9.153, 0.797, 6.564], [1.645, 0.407, 8.665], [10.811, 5.796, 4.743], [1.964, 3.318, 4.203], [6.262, 2.89, 10.98], [2.102, 8.015, 1.569], [5.931, 10.642, 6.253], [6.968, 0.844, 8.912], [4.394, 1.241, 4.555], [1.161, 0.238, 5.16], [4.429, 5.183, 5.71], [8.747, 7.671, 2.802], [10.217, 2.265, 3.853], [6.177, 3.299, 7.45]]}}, "structure_relaxed_by_dft": {"cubic_cell_side_angstrom": 11.111, "positions_angstrom": {"Ge": [[7.207, 0.457, 3.689], [10.654, 3.829, 7.698], [3.174, 10.832, 0.154], [8.677, 4.02, 1.709], [4.959, 5.738, 11.093], [9.992, 0.057, 9.889], [1.356, 8.163, 4.864], [2.096, 4.806, 0.747], [7.305, 3.642, 4.432], [8.278, 5.73, 6.66], [2.657, 2.993, 7.322], [3.895, 8.06, 6.93], [3.587, 2.184, 1.835], [4.287, 8.503, 10.127], [10.38, 5.203, 10.53], [8.114, 0.831, 1.136], [9.31, 8.63, 5.91], [5.462, 6.965, 2.882], [10.333, 8.335, 11.088]], "O": [[4.991, 8.616, 2.623], [9.471, 10.1, 6.828], [2.814, 4.638, 5.165], [0.977, 1.691, 3.692], [6.958, 0.866, 10.748], [5.019, 6.257, 4.397], [0.484, 8.659, 1.145], [2.275, 8.222, 6.343], [4.723, 10.097, 10.777], [7.16, 6.951, 2.587], [8.265, 7.477, 6.84], [10.127, 3.341, 2.343], [8.686, 8.799, 4.249], [5.558, 10.724, 4.233], [8.967, 8.382, 1.055], [10.677, 6.878, 10.168], [9.626, 0.308, 0.46], [7.029, 10.873, 2.049], [2.316, 3.533, 1.976], [10.366, 0.797, 5.168], [2.146, 10.31, 9.948], [4.694, 5.931, 1.702], [10.28, 9.455, 9.742], [4.907, 0.968, 6.301], [8.803, 1.161, 2.916], [1.275, 11.005, 6.933], [7.319, 4.25, 2.766], [9.067, 5.289, 0.593], [5.46, 7.195, 10.237], [4.262, 0.631, 2.506], [1.214, 6.434, 4.365], [6.346, 2.013, 3.95], [0.705, 4.306, 10.93], [7.647, 0.04, 5.401], [7.336, 1.921, 7.24], [9.865, 6.369, 3.224], [10.156, 2.252, 7.245], [1.29, 4.05, 7.708], [3.742, 2.701, 3.634], [0.621, 9.757, 4.536], [5.042, 8.987, 5.994], [3.027, 10.976, 4.579], [5.91, 3.842, 5.575], [2.302, 2.193, 5.757], [2.806, 1.738, 8.522], [10.032, 5.179, 6.653], [0.205, 1.07, 9.431], [3.436, 4.908, 10.703], [8.762, 0.547, 8.735], [3.015, 7.834, 0.023], [9.795, 4.292, 9.159], [0.187, 3.961, 4.542], [8.767, 2.758, 4.966], [5.054, 2.824, 1.097], [2.738, 9.958, 1.619], [10.756, 7.629, 5.681], [2.873, 1.417, 0.379], [7.997, 5.309, 4.998], [4.228, 3.786, 7.314], [7.991, 2.672, 0.729], [6.294, 4.658, 10.702], [6.342, 10.489, 8.039], [3.848, 8.817, 8.484], [5.818, 2.433, 9.144], [7.243, 4.772, 7.724], [2.565, 8.41, 3.471], [1.692, 6.213, 1.667], [4.369, 6.392, 7.041]], "Ti": [[3.861, 9.944, 3.155], [9.13, 0.847, 6.534], [1.661, 0.359, 8.635], [10.734, 5.778, 4.706], [1.942, 3.326, 4.198], [6.249, 2.871, 10.948], [2.079, 8.004, 1.585], [5.923, 10.559, 6.237], [6.942, 0.823, 8.881], [4.437, 1.222, 4.526], [1.163, 0.244, 5.144], [4.43, 5.166, 5.707], [8.731, 7.719, 2.756], [10.207, 2.243, 3.829], [6.172, 3.312, 7.46]]}}, "run_times": ["melt and quench on the learned potential PET-MAD-S 1.6 (with VASP's single points, to correct its pressure), 6 runs (99 to 102 atoms): 5,640 to 11,117 s each on 4 vCPUs (AMD EPYC, Intel Xeon).", "r²SCAN+rVV10 relaxation in VASP, 6 runs (99 to 102 atoms): 729 to 2,348 s each on 16 vCPUs (AMD EPYC, Intel Xeon).", "r²SCAN response to a field in VASP, 4 runs (99 to 102 atoms): 1,176 to 3,836 s each on 16 vCPUs (AMD EPYC, Intel Xeon).", "r²SCAN+rVV10 force constants in VASP, 4 runs (99 to 102 atoms): 1,493 to 1,600 s each on 16 vCPUs (AMD EPYC, Intel Xeon).", "r²SCAN+rVV10 elastic constants in VASP, 6 runs (99 to 102 atoms): 2,243 to 5,336 s each on 16 vCPUs (AMD EPYC, Intel Xeon).", "HSE06 levels in VASP, 4 runs (99 to 102 atoms): 237 to 423 s each on 16 vCPUs (AMD EPYC, Intel Xeon).", "r²SCAN optical spectrum in VASP, 4 runs (99 to 102 atoms): 670 to 1,785 s each on 16 vCPUs (AMD EPYC, Intel Xeon)."]}